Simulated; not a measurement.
{"formula": "CoCrTeO6", "space_group": "P-31c", "property": "electric field gradients and quadrupole couplings", "method": {"name": "r²SCAN+U (U = 2.3 eV on Co and 1 eV on Cr)", "program": "dft", "known_error": "In our tests on 74 crystals, none a known magnet or with a U, 83 quadrupole couplings lay typically 10% from the measured ones, but small ones can be far off, and in four salts with nearly degenerate d orbitals Fe's Mössbauer splittings were mostly 1.6 to 3 times too large."}, "notes": ["The gradients are for atoms at rest. Vzz is the tensor's principal value of largest size. A coupling is the size of eQVzz/h, for the isotope's tabulated quadrupole moment Q (Stone, IAEA, INDC(NDS)-0833, 2021).", "Spin–orbit coupling is left out, which can move the gradients at and beside Te. In our tests it moved some heavy elements' by next to nothing, and Bi's in Bi₂Se₃ by over half.", "The gradients are those of the magnetic state, whose order, uneven filling of the orbitals or slight distortion can give a site a gradient or an asymmetry that the structure's symmetry forbids. Where it makes a site's atoms differ, the largest is given. An NQR line leaves out the hyperfine field of that order, which would split it.", "The remaining notes are on the crystal's structure and ground state.", "r²SCAN+U can choose the wrong magnetic order, or give one to a crystal that really has none."], "caution": "Some of these results are doubtful; see the notes after them.", "structure": {"cell": {"a": 5.023, "c": 8.816}, "sites": [["Co", "2b", 0, 0, 0], ["Cr", "2c", "1/3", "2/3", 0.25], ["Te", "2d", "2/3", "1/3", 0.25], ["O", "12i", -0.001, 0.352, 0.633]], "relaxed_in": "r²SCAN+U (U = 2.3 eV on Co and 1 eV on Cr)", "starting_structure": "a calculated one from the Alexandria database"}, "values": {"sites": {"Co": {"Vzz_1e21_V_per_m2": 9.11, "asymmetry": 0.0, "Vzz_axis": "along c", "isotope": "59Co", "quadrupole_coupling_size_MHz": 92.5, "highest_NQR_line_MHz": 19.8}, "Cr": {"Vzz_1e21_V_per_m2": 7.07, "asymmetry": 0.0, "isotope": "53Cr", "quadrupole_coupling_size_MHz": 25.6, "highest_NQR_line_MHz": 12.8}, "Te": {"Vzz_1e21_V_per_m2": 4.01, "asymmetry": 0.0}, "O": {"Vzz_1e21_V_per_m2": 8.86, "asymmetry": 0.86, "isotope": "17O", "quadrupole_coupling_size_MHz": 5.48, "highest_NQR_line_MHz": 1.48}}}, "ground_state": {"method": "r²SCAN+U", "program": "dft", "energy_above_hull_meV_per_atom": 72, "magnetic_order": "ferrimagnetic"}, "notes_on_the_results": {"notes": ["By Löwdin's projections, Co's d orbitals hold 7.15 electrons, and dxy + dx²−y² − (dxz + dyz)/2 − dz² is +0.33, with z along the axis of Vzz. These counts move charge from anions to cations, so they compare only between sites with like neighbours, and to about 0.03 electron. A positive imbalance makes Vzz more positive, but uneven p orbitals, which aren't counted, often outweigh it.", "At Cr, Te and O, a coarser mesh of k-points may change the gradient by up to a quarter, or by 0.04 × 10²¹ V/m² where it is small.", "Where the asymmetry is near 1, Vzz's sign and axis say little.", "The remaining notes are on the crystal's structure and ground state.", "The Co and Cr ions lie on a symmetry axis and, by a rough count from the net moment, may have their d level partly filled, and no run started from a Jahn–Teller distortion that alternates from ion to ion. So r²SCAN+U could have missed a gap that needs such a distortion, or an order of the orbitals or charges.", "The electrons with a U may settle in several states, and this is the lowest that a search found in this cell.", "The crystal comes out as a metal with its U, which suits insulators: a U favours moments, and an order of charges or orbitals that would open a gap can be missed."]}, "run_times": {"this_property": ["r²SCAN+U single point with electric field gradients, 2 runs (18 atoms, spin-polarised): 32 s (600 k-points) and 64 s (1,296 k-points) on 16 vCPUs (AMD EPYC).", "r²SCAN+U single point (18 atoms, 600 k-points, spin-polarised): 40 s on 16 vCPUs (AMD EPYC).", "Together these used 36 vCPU-minutes."]}}